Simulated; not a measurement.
{"formula": "MgFeSb", "space_group": "P4/nmm", "property": "altermagnetism and spin splitting", "method": {"name": "r²SCAN", "program": "dft", "known_error": "Its classing of a given order agreed with a second analysis for all 137 antiferromagnets in our tests, so it is as sure as the calculated order and structure."}, "notes": ["These values belong to the calculated collinear order, which may well not be the real one, and another order would have others.", "The values leave out spin–orbit coupling.", "The remaining notes are on the crystal's structure and ground state.", "r²SCAN puts the magnetic metals Cr, Fe and Co too low in energy beside many of their compounds, so one that has been made can seem unstable, most of all where that element is among its competing phases.", "In square sheets of Fe in tetrahedra, r²SCAN gives moments that are too large, and often a gap. Real crystals with such sheets are mostly metals, with smaller moments or, as in FeSe and LiFeAs, no magnetic order.", "r²SCAN can give a metal moments that are too large, or that the real one lacks, and can choose the wrong order."], "values": {"is_altermagnet": false, "largest_spin_moment_within_a_sphere_μB": 2.96}, "structure": {"origin_choice": 2, "cell": {"a": 4.154, "c": 6.741}, "sites": [["Mg", "2c", 0.25, 0.25, 0.3077], ["Fe", "2a", 0.75, 0.25, 0], ["Sb", "2c", 0.25, 0.25, 0.7366]], "relaxed_in": "r²SCAN", "starting_structure": "a calculated one from the Alexandria database"}, "ground_state": {"method": "r²SCAN", "program": "dft", "energy_above_hull_meV_per_atom": 122, "magnetic_order": "antiferromagnetic"}, "notes_on_the_results": {"notes": ["In the calculated order, spins are parallel out to 6.57 Å, and opposed in all of the Fe–Fe pairs at 6.74 Å and in all at 7.35 Å. The real crystal's pattern can be another.", "It isn't an altermagnet, since a translation takes one spin's atoms to the other's, which makes the two spins' bands the same at every k-point. None of the orders that were searched is one.", "The remaining notes are on the crystal's structure and ground state.", "The crystal's relaxation began in space group C2/m with 6 atoms in the primitive cell, and ended within 0.03 Å of the higher symmetry of space group P4/nmm."]}}